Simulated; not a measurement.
{"formula": "Y3Al5O12", "space_group": "Ia-3d", "property": "the optical frequencies, with the atoms that move in each", "method": {"name": "lattice dynamics at Γ, starting from the crystal as relaxed in HSE06", "program": "our DFT code", "run_in": "HSE06", "as_run": ["Our DFT code calculated the vibrations at Γ by perturbation theory in HSE06, for the relaxed crystal. The force constants come from a coarser k-mesh than usual, and are corrected by the change that r²SCAN shows between the two."], "in_general": "The harmonic frequencies at the zone centre of the primitive cell are calculated in the ground state's own method and magnetic order, for a metal or an insulator. They leave out the longitudinal shift, anharmonicity and the rest of the zone, so they can't show that a crystal is stable. Against 15 or more crystals' measurements, r²SCAN's and HSE06's highest frequency was typically 2 or 3% off, more if soft. Our DFT code gives the force constants, or VASP the forces on displaced atoms, from which our own scripts take them. The scripts impose the crystal's symmetry and the acoustic sum rule, and find the modes."}, "notes": ["Our DFT code calculated the vibrations at Γ by perturbation theory in HSE06, for the relaxed crystal. The force constants come from a coarser k-mesh than usual, and are corrected by the change that r²SCAN shows between the two."], "values": {"lowest_optical_vibration_at_Γ_in_cm⁻¹": 119, "highest_vibration_at_Γ_without_the_longitudinal_shift_in_cm⁻¹": 871}, "structure": {"cell": {"a": 11.995}, "sites": [["Y", "24c", 0.125, 0, 0.25], ["Al", "16a", 0, 0, 0], ["Al", "24d", 0.375, 0, 0.25], ["O", "96h", 0.0304, 0.0503, 0.6491]], "relaxed_in": "HSE06", "starting_structure": "a measured one from the Crystallography Open Database"}, "notes_on_the_results": {"notes": ["Optical vibrations at Γ in cm⁻¹, each with the element that has the largest share of its kinetic energy: 119 (×3, 83% Y), 130 (×3, 90% Y), 137 (×3, 93% Y), 140 (×3, 94% Y), 145 (×3, 92% Y), 158 (×3, 60% Y), 161 (×2, 68% Y), 166 (49% Y), 175 (77% Y), 177 (×3, 36% Y), 186 (×3, 73% Y), 212 (×3, 69% Y), 215 (×3, 38% O), 217 (×2, 63% Y), 218 (×3, 42% Y), 221 (×3, 45% Al), 239 (×3, 47% O), 257 (×2, 40% Al), 258 (×3, 60% O), 258 (×3, 47% Y), 260 (59% O), 279 (×3, 64% Al), 281 (×3, 52% O), 287 (×3, 64% O), 291 (×3, 81% O), 300 (×3, 90% O), 307 (×3, 71% O), 309 (×2, 100% O), 318 (55% O), 326 (×3, 48% Al), 330 (86% O), 331 (×3, 57% O), 335 (×2, 75% O), 337 (×2, 54% Al), 351 (×3, 64% O), 365 (×2, 88% O), 365 (100% O), 365 (×3, 85% O), 369 (×3, 54% O), 370 (×3, 65% O), 376 (×3, 76% O), 386 (×3, 93% O), 387 (×3, 77% O), 390 (85% O), 393 (×3, 61% O), 398 (×2, 82% O), 401 (52% Al), 405 (×3, 93% O), 412 (×3, 79% O), 428 (64% O), 432 (×3, 55% O), 433 (×3, 63% O), 433 (×2, 65% O), 438 (×3, 69% O), 443 (64% O), 445 (×2, 50% O), 449 (×3, 92% O), 453 (×3, 74% Al), 469 (81% Al), 471 (×3, 73% O), 471 (×3, 65% Al), 472 (×3, 93% O), 513 (×3, 53% Al), 514 (×3, 90% O), 518 (68% O), 523 (×2, 89% O), 526 (×2, 83% O), 537 (×2, 83% O), 538 (×3, 93% O), 546 (×3, 96% O), 563 (100% O), 567 (×3, 64% O), 573 (×3, 73% O), 581 (×3, 73% O), 601 (×3, 82% O), 617 (×2, 77% O), 647 (74% O), 684 (×3, 65% O), 696 (×3, 66% O), 697 (×3, 65% O), 702 (×3, 72% O), 717 (×2, 100% O), 724 (×3, 59% O), 727 (×3, 65% O), 732 (×3, 92% O), 756 (×3, 69% O), 757 (×2, 58% O), 761 (×2, 54% O), 762 (×2, 84% O), 762 (99% O), 787 (×3, 83% O), 788 (100% O), 792 (×3, 65% O), 797 (×3, 79% O), 850 (68% O), 865 (×3, 67% O), 871 (58% O). In a polar crystal these are the transverse frequencies.", "Each element's frequency in cm⁻¹, if one of its atoms moved in every primitive cell, all in step, with the other atoms held, as a root mean square over sites and directions: Y 217, Al 493 and O 519. The root mean square of all the frequencies at Γ, with the three acoustic ones as zero, is 479 cm⁻¹."]}, "run_times": {"this_calculation": ["Our DFT code, HSE06 DFPT Γ-point phonons with their ground state (80 atoms, 2×2×2 k-mesh): 7.5 min on 32 vCPUs (AMD EPYC).", "Our DFT code, r²SCAN DFPT Γ-point phonons with their ground state, 2 runs (80 atoms): 57 s (2×2×2 k-mesh) and 4.7 min (3×3×3 k-mesh) on 16 vCPUs.", "Together these used 5.5 vCPU-hours."]}}